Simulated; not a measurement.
{"formula": "PbCu2O2", "space_group": "C2/c", "property": "an insulator's band gap by Slater's half-occupation idea, a semilocal stand-in for GW", "method": {"name": "the DFT-1/2 method, starting from the crystal as relaxed in r²SCAN", "program": "VASP 6.6.1; Quantum ESPRESSO 7.5 for the free atoms' tabulated potentials", "run_in": "PBEsol-1/2", "in_general": "Ferreira, Marques and Teles's method (2008) adds to PBEsol the change in an atom's potential on losing half an electron, cut off to give the widest gap. It is self-consistent, without spin–orbit coupling. Against Tran and Blaha's measured gaps (2017), ours average 0.3 eV too wide for 32 semiconductors (at worst 1.0), and too narrow for five wide-gap oxides (0.5), seven wide-gap halides (1.0), and copper(I) oxide and halides (0.9). Quantum ESPRESSO's atomic code gives that change in the potential, and VASP the levels. Our own scripts trim the change, add it to the PAW data, choose the shells and radii, and find the band edges.", "caveats": ["The compounds of copper(I) that we compared with measurement have much Cu d at the top too. On average the gaps of three halides and an oxide came out 0.9 eV too narrow, and those of six chalcopyrites with S, Se or Te 0.3 eV.", "Its base functional and its rule for d shells were kept here partly because the alternatives overshot measured gaps further, and this crystal may have been among those compared."]}, "caution": "Some of these results are doubtful; see the notes after them.", "structure": {"cell": {"a": 8.125, "b": 8.349, "c": 6.013, "beta": 132.51}, "sites": [["Pb", "4e", 0, 0.3769, 0.25], ["Cu", "4a", 0, 0, 0], ["Cu", "4c", 0.25, 0.25, 0], ["O", "8f", 0.1709, 0.1803, 0.2074]], "relaxed_in": "r²SCAN", "starting_structure": "a measured one from the Crystallography Open Database"}, "values": {"band_gap_in_PBEsol-1/2_in_eV": 2.34, "excess_of_the_least_direct_gap_over_the_band_gap_in_PBEsol-1/2_in_eV": 0.06}, "notes_on_the_results": {"notes": ["Band gap in PBEsol-1/2, by VASP, on the structure that r²SCAN gave: 2.34 eV, indirect, from a point near k = (0.24, 0, −0.43) to a point near k = (0.07, 1, −0.07). The least direct gap is 2.40 eV, at the zone-boundary point k = (0.5, 0.5, 0). Here k is in the reciprocal axes of the conventional cell.", "In plain PBEsol, the valence top's projection on the atoms' orbitals is 66% Cu d and 23% O p. O 2p held at least a quarter of the top at a later stage, once another shell had been corrected. Half an electron was taken from each of Cu 3d and O 2p.", "The radii were scanned on a coarser k-mesh, where plain PBEsol gives a gap of 0.61 eV. Each shell was scanned with the other kept shells corrected. With Cu 3d's potential cut off at 1.63, 1.91 and 2.24 Å, the gap is 2.26, 2.35 and 2.23 eV, against 0.94 without it, so 1.89 Å was taken, at the peak of a curve through those. With O 2p's potential cut off at 1.26, 1.48 and 1.73 Å, the gap is 2.30, 2.35 and 2.32 eV, against 1.38 without it, so 1.52 Å was taken, at the peak of a curve through those.", "With the correction, Pb 6s holds 13% of the top on that mesh, short of the quarter from which a shell is corrected. Correcting it too would give 2.45 eV there, in place of 2.35. That threshold is only a convention, and a like crystal may fall on its other side.", "With the correction, the projection is 53% Cu d, 32% O p and 11% Pb s at the valence top, and 46% Pb p, 23% Cu d and 12% O s at the conduction bottom. The compounds of copper(I) that we compared with measurement have much Cu d at the top too. On average the gaps of three halides and an oxide came out 0.9 eV too narrow, and those of six chalcopyrites with S, Se or Te 0.3 eV. Spin–orbit coupling, which is left out, would lower a bottom of Pb p and narrow the gap.", "Band gap in r²SCAN itself, by our DFT code in the ground state: 0.85 eV, indirect, from the zone-boundary point k = (0.5, 0.5, −0.5) to the zone-boundary point k = (0, 1, 0)."]}, "run_times": {"this_calculation": ["VASP, PBEsol-1/2 ground state and band-edge search, with the coarser runs that choose the correction (10 atoms, 5×5×5 k-mesh): 12 min on 16 vCPUs (AMD EPYC)."]}}